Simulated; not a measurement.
{"formula": "Ba8Ni2Au", "space_group": "C2/m", "property": "relaxed structure and formation energy", "method": {"name": "r²SCAN", "program": "dft", "known_error": "On alloys and other crystals with few anions or none in our tests, it missed measured formation enthalpies by 0.05 eV per atom and volumes by 1.5% on average. Its competing phases and elements may have used any of our builds. Put on one zero, their energies agreed within 0.13 meV per atom in nine of ten, but about one magnetic run in fifty ended in another state."}, "notes": ["A learned potential took the relaxation's first steps, and DFT finished it. No distortion of lower symmetry was looked for, except any that an order of spins or orbitals brings, so the crystal may be unstable against one.", "The values with spin–orbit coupling rest on a further run, with no atom moved. All the others leave it out.", "The hull is built from a list of measured and predicted phases of these elements, in the same method. Most of those were relaxed by a learned potential and then loosely by DFT, which in a few left the potential's cell as it was.", "In our tests the cohesive energies of 22 transition metals missed by 0.4 eV per atom on average, and a compound carries its elements' errors in proportion.", "The states at the Fermi level are averaged over about 0.1 eV.", "A label such as Ba1 counts that element's sites, in the structure's order.", "The formation energy is relative to bcc Ba, ferromagnetic fcc Ni and fcc Au.", "Our list of phases has no other structure of this formula, so none was compared."], "structure": {"cell": {"a": 14.281, "b": 11.018, "c": 6.801, "beta": 92.14}, "sites": [["Ba", "4i", 0.1795, 0, 0.7365], ["Ba", "4i", 0.3966, 0, 0.2549], ["Ba", "8j", 0.1101, 0.2271, 0.2372], ["Ni", "4i", 0.3887, 0, 0.7537], ["Au", "2a", 0, 0, 0]], "relaxed_in": "r²SCAN", "before_relaxation": {"source": "a calculated one from the Alexandria database", "space_group": "C2/m", "cell": {"a": 14.37, "b": 11.154, "c": 6.763, "beta": 92.34}, "sites": [["Ba", "4i", 0.1786, 0, 0.7333], ["Ba", "4i", 0.3942, 0, 0.2527], ["Ba", "8j", 0.1106, 0.2268, 0.2387], ["Ni", "4i", 0.3896, 0, 0.7517], ["Au", "2a", 0, 0, 0]]}}, "values": {"formation_energy_eV_per_atom": -0.075, "energy_above_hull_meV_per_atom": 88, "cohesive_energy_eV_per_atom": 2.71, "band_gap_eV": 0.0, "states_at_fermi_level_per_eV_per_atom": 0.72, "unenhanced_sommerfeld_coefficient_mJ_per_K2_per_mol_of_atoms": 1.69, "density_g_per_cm3": 4.39, "volume_Å3_per_atom": 48.61, "magnetic_order": "none", "formation_energy_with_spin_orbit_eV_per_atom": -0.074, "band_gap_with_spin_orbit_eV": 0.0, "states_at_fermi_level_with_spin_orbit_per_eV_per_atom": 0.72, "dimensions_of_bonding": 3, "is_polar": false, "nearest_neighbours_Å": {"Ba–Ni": 2.99, "Ba–Au": 3.18}, "neighbours": {"Ba1": "1 Ni at 2.99 Å and 1 Au at 3.18 Å (Ni–Ba–Au 143°)", "Ba2": "3 Ni (1 at 3.07, 1 at 3.40 and 1 at 3.41 Å)", "Ba3": "1 Ni at 3.01 Å and 1 Au at 3.34 Å (Ni–Ba–Au 140°)", "Ni": "6 Ba at 2.99 to 3.41 Å [octahedron, uneven bonds, angles 85 to 92°]", "Au": "6 Ba (2 at 3.18 and 4 at 3.34 Å) [octahedron, angles 83 to 97°]"}, "energy_above_that_mixture_meV_per_atom": 88}, "notes_on_the_results": {"notes": ["No lower state came from starting with parallel spins."]}, "run_times": {"relaxation_and_ground_state": ["The learned potential PET-OMat, first guess at the structure, which DFT may not use (11 atoms): 12 s on 4 vCPUs (AMD EPYC).", "r²SCAN single point, 2 runs (11 atoms): 18 s (72 k-points, light settings) and 56 s (16 k-points, spin-polarised) on 4 vCPUs (AMD EPYC).", "r²SCAN single point, 2 runs (11 atoms, 72 k-points, spin-polarised, light settings): 18 to 22 s each on 16 vCPUs (AMD EPYC).", "r²SCAN relaxation, 2 runs (11 atoms): 16 s (80 k-points, 5 steps) and 20 s (192 k-points, 2 steps) on 16 vCPUs (AMD EPYC).", "r²SCAN single point with band energies (11 atoms, 90 k-points, bands at 133 k-points): 22 s on 16 vCPUs (AMD EPYC).", "r²SCAN single point with density of states (11 atoms, 45 k-points, 360-point k-mesh for the density of states): 19 s on 16 vCPUs (AMD EPYC).", "r²SCAN+SOC single point with density of states (11 atoms, 45 k-points, 360-point k-mesh for the density of states): 72 s on 16 vCPUs (AMD EPYC).", "Together these used 56 vCPU-minutes."]}}